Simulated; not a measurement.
{"formula": "ZnNi2AsO6", "space_group": "P1", "property": "effective masses", "method": {"name": "r²SCAN+U without spin–orbit coupling or phonons, as the bare bands' conductivity masses, averaged over each edge's carriers at 300 K", "program": "The DFT code and BoltzTraP2 26.3.1"}, "notes": ["A carrier's mass is the harmonic mean over directions.", "The distance to the next band is the least at one k-point, among the states within 0.1 eV of the edge.", "The moments are held in their order, which a real crystal may have lost at 300 K. Another order, even of nearly the same energy, can halve or double a heavy mass.", "Values are capped at 50 mₑ. A heavier mass is only rough, and the interpolation's noise can make it far too light.", "These masses can depend strongly on the U, and with the same U two codes differed by a quarter in one of our tests. Real carriers in such a crystal may hop as small polarons, which are left out.", "The remaining notes are on the crystal's structure and ground state.", "In our tests on oxides of divalent Mn or Ni, the gap in r²SCAN with a U was mostly too narrow, by up to 1.8 eV.", "r²SCAN+U can choose the wrong magnetic order, or give one to a crystal that really has none."], "caution": "Some of these results are doubtful; see the notes after them.", "values": {"electron_mass_mₑ": 5.9, "electron_masses_by_direction_mₑ": {"at 12° from c": 3.0, "at 14° from a": 6.6, "at 6° from the normal to the ac plane": "over 50"}, "electron_density_of_states_mass_mₑ": 10, "effective_density_of_conduction_states_at_300_K_per_cm3": 8e+20, "distance_to_the_next_conduction_band_of_its_spin_eV": 1.77, "hole_mass_mₑ": 6.6, "hole_masses_by_direction_mₑ": {"at 11° from the normal to the ac plane": 4.8, "at 12° from c": 5.2, "at 5° from a": 19}, "hole_density_of_states_mass_mₑ": 9.0, "effective_density_of_valence_states_at_300_K_per_cm3": 6.8e+20, "distance_to_the_next_valence_band_of_its_spin_eV": 0.31}, "structure": {"cell": {"a": 4.888, "b": 4.946, "c": 5.302, "alpha": 116.77, "beta": 90.06, "gamma": 118.56}, "sites": [["Zn", "1a", 0, 0, 0], ["Ni", "1a", 0.213, 0.4283, 0.6292], ["Ni", "1a", 0.7256, 0.4585, 0.1721], ["As", "1a", 0.5263, 0.0507, 0.5714], ["O", "1a", 0.1585, 0.6006, 0.3846], ["O", "1a", 0.3258, 0.2523, 0.8356], ["O", "1a", 0.422, 0.2279, 0.3734], ["O", "1a", 0.6029, 0.9461, 0.845], ["O", "1a", 0.7815, 0.9437, 0.3626], ["O", "1a", 0.9125, 0.5119, 0.8295]], "relaxed_in": "r²SCAN+U (U = 2.4 eV on Ni)", "starting_structure": "a calculated one from the Alexandria database"}, "ground_state": {"method": "r²SCAN+U", "program": "dft", "energy_above_hull_meV_per_atom": 43, "magnetic_order": "antiferromagnetic"}, "notes_on_the_results": {"notes": ["Electrons: 2.95 mₑ at 12° from c, 6.56 at 14° from a and 59 at 6° from the normal to the ac plane, with a harmonic mean of 5.90. Their density-of-states mass, with all bands and valleys, is 10.1 mₑ. At the edge's own wavevector, the next band of its spin lies 1.91 eV higher. Among the states within 0.1 eV of the edge, that vertical distance falls to about 1.77 eV.", "The gap of these bands, 0.76 eV, is well under HSE06's, 2.15, but HSE06 can overstate the gaps of such compounds, so either may be the nearer.", "The magnetic cell is twice as large as the crystal's primitive cell. That folds the bands, so the next band can be the same one, brought from another wavevector."], "on_the_method": {"known_error": "We have no test on magnets or on bands as narrow as its electrons' and holes', whose masses depend strongly on the functional and the U, and whose real carriers often hop as small polarons."}}, "run_times": {"this_property": ["r²SCAN+U single point with band energies, 5 runs (20 atoms, 224 k-points, spin-polarised): from 32 s (bands at 2 k-points) to 4.3 min (bands at 320 k-points) on 16 vCPUs, summing to 9.3 min.", "BoltzTraP2, band interpolation and Boltzmann transport (20 atoms, 6 bands, 393 irreducible k-points): 4 s on 4 vCPUs (Intel Xeon).", "Together these used 2.5 vCPU-hours."]}}